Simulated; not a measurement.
{"formula": "FeGaCl6", "space_group": "Cm", "property": "electric field gradients and quadrupole couplings", "method": {"name": "r²SCAN+U+rVV10 (U = 2.5 eV on Fe)", "program": "dft", "known_error": "In our tests on 74 crystals, none a known magnet or with a U, 83 quadrupole couplings lay typically 10% from the measured ones, but small ones can be far off, and in four salts with nearly degenerate d orbitals Fe's Mössbauer splittings were mostly 1.6 to 3 times too large."}, "notes": ["The gradients are for atoms at rest. Vzz is the tensor's principal value of largest size. A coupling is the size of eQVzz/h, for the isotope's tabulated quadrupole moment Q (Stone, IAEA, INDC(NDS)-0833, 2021). A site's number counts its element's sites in the structure's order.", "The gradients are those of the magnetic state, whose order, uneven filling of the orbitals or slight distortion can give a site a gradient or an asymmetry that the structure's symmetry forbids. Where it makes a site's atoms differ, the largest is given. An NQR line leaves out the hyperfine field of that order, which would split it.", "The remaining notes are on the crystal's structure and ground state.", "In our tests on five chlorides and bromides, the gap in r²SCAN with a U was up to 1.5 eV too narrow.", "r²SCAN+U+rVV10 can choose the wrong magnetic order, or give one to a crystal that really has none."], "caution": "Some of these results are doubtful; see the notes after them.", "values": {"sites": {"Fe": {"Vzz_1e21_V_per_m2": 9.9, "asymmetry": 0.93}, "Ga": {"Vzz_1e21_V_per_m2": -9.92, "asymmetry": 0.84, "isotope": "69Ga", "quadrupole_coupling_size_MHz": 41.0, "highest_NQR_line_MHz": 22.8}, "Cl1": {"Vzz_1e21_V_per_m2": 19.8, "asymmetry": 0.12, "Vzz_axis": "towards a neighbouring Ga", "isotope": "35Cl", "quadrupole_coupling_size_MHz": 39.1, "highest_NQR_line_MHz": 19.6}, "Cl2": {"Vzz_1e21_V_per_m2": 21.4, "asymmetry": 0.02, "Vzz_axis": "towards a neighbouring Ga", "isotope": "35Cl", "quadrupole_coupling_size_MHz": 42.4, "highest_NQR_line_MHz": 21.2}, "Cl3": {"Vzz_1e21_V_per_m2": 9.21, "asymmetry": 0.12, "Vzz_axis": "along a (towards a neighbouring Fe)", "isotope": "35Cl", "quadrupole_coupling_size_MHz": 18.2, "highest_NQR_line_MHz": 9.12}, "Cl4": {"Vzz_1e21_V_per_m2": 9.16, "asymmetry": 0.24, "Vzz_axis": "towards a neighbouring Fe", "isotope": "35Cl", "quadrupole_coupling_size_MHz": 18.1, "highest_NQR_line_MHz": 9.13}, "Cl5": {"Vzz_1e21_V_per_m2": -12.9, "asymmetry": 0.53, "Vzz_axis": "at 90° to its shortest bond (to Ga)", "isotope": "35Cl", "quadrupole_coupling_size_MHz": 25.6, "highest_NQR_line_MHz": 13.4}}}, "structure": {"cell": {"a": 11.925, "b": 6.742, "c": 6.931, "beta": 125.12}, "sites": [["Fe", "2a", 0, 0, 0], ["Ga", "2a", 0.3164, 0, 0.4648], ["Cl", "2a", 0.3563, 0, 0.8063], ["Cl", "2a", 0.4774, 0, 0.4211], ["Cl", "2a", 0.8252, 0, 0.0115], ["Cl", "2a", 0.9695, 0, 0.6619], ["Cl", "4b", 0.1598, 0.243, 0.2415]], "relaxed_in": "r²SCAN+U+rVV10 (U = 2.5 eV on Fe)", "starting_structure": "a calculated one from the Open Quantum Materials Database"}, "ground_state": {"method": "r²SCAN+U+rVV10", "program": "dft", "energy_above_hull_meV_per_atom": 56, "magnetic_order": "antiferromagnetic"}, "notes_on_the_results": {"notes": ["By Löwdin's projections, Cl1's p orbital along the axis of Vzz holds 1.59 electrons, and the two across it 1.91 each on average; Cl2's p orbital along the axis of Vzz holds 1.58 electrons, and the two across it 1.91 each on average; Cl5's p orbital along the axis of Vzz holds 1.92 electrons, and the two across it 1.73 each on average. These counts move charge from anions to cations, so they compare only between sites with like neighbours, and to about 0.03 electron. In our tests such counts followed large changes of a gradient, but not always those of about 10%.", "Where the asymmetry is near 1, Vzz's sign and axis say little."]}, "run_times": {"this_property": ["r²SCAN+U+rVV10 single point with electric field gradients (16 atoms, 90 k-points, spin-polarised): 31 s on 16 vCPUs (Intel Xeon).", "r²SCAN+U+rVV10 single point (16 atoms, 90 k-points, spin-polarised): 71 s on 16 vCPUs (Intel Xeon).", "Together these used 27 vCPU-minutes."]}}